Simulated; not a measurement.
{"formula": "C14H11Cl2N", "space_group": "P2_1", "property": "spin–orbit splittings at the band edges", "method": {"name": "r²SCAN with spin–orbit coupling", "program": "dft", "known_error": "In our tests on 11 semiconductors with no atom heavier than tellurium, r²SCAN's split-off energies were typically 5% under the measured ones (in Carrier and Wei, arXiv:cond-mat/0403409), while its gaps are usually too narrow, and its spin splittings have had only one test against measurement (Sakano et al., arXiv:1205.3005)."}, "notes": ["The bands, and so the gap, were made self-consistent with spin–orbit coupling, with no atom moved.", "Coordinates of k are in the reciprocal axes of the conventional cell.", "The remaining notes are on the crystal's structure and ground state.", "In a crystal of molecules, the gap in r²SCAN+rVV10 was typically 35 to 45% narrower than by G₀W₀ in our tests."], "structure": {"cell": {"a": 9.984, "b": 4.656, "c": 12.555, "beta": 97.47}, "sites": [["C", "2a", 0.0137, 0, 0.248], ["C", "2a", 0.0864, 0.7108, 0.7951], ["C", "2a", 0.1006, 0.7975, 0.903], ["C", "2a", 0.1784, 0.6556, 0.2377], ["C", "2a", 0.1751, 0.5367, 0.3401], ["C", "2a", 0.1717, 0.8425, 0.7292], ["C", "2a", 0.1946, 1.0008, 0.9435], ["C", "2a", 0.2722, 0.3407, 0.3823], ["C", "2a", 0.279, 0.5611, 0.1785], ["C", "2a", 0.2693, 0.0416, 0.768], ["C", "2a", 0.2798, 0.1174, 0.8756], ["C", "2a", 0.3759, 0.3649, 0.2213], ["C", "2a", 0.3754, 0.2529, 0.3243], ["C", "2a", 0.4798, 0.0407, 0.3704], ["H", "2a", 0.0247, 0.9735, 0.3351], ["H", "2a", 0.0348, 0.7022, 0.9556], ["H", "2a", 0.0937, 0.59, 0.3859], ["H", "2a", 0.202, 0.0663, 0.0269], ["H", "2a", 0.267, 0.2507, 0.4615], ["H", "2a", 0.2816, 0.6462, 0.0985], ["H", "2a", 0.3357, 0.1336, 0.7156], ["H", "2a", 0.4537, 0.2977, 0.1738], ["H", "2a", 0.4383, 0.8228, 0.3665], ["H", "2a", 0.4335, 0.5435, 0.6742], ["H", "2a", 0.5157, 0.0873, 0.4546], ["N", "2a", 0.0856, 0.8575, 0.189], ["Cl", "2a", 0.1608, 0.7593, 0.593], ["Cl", "2a", 0.4024, 0.3632, 0.9253]], "relaxed_in": "r²SCAN+rVV10", "starting_structure": "a measured one from the Crystallography Open Database"}, "values": {"r²SCAN_gap_without_the_coupling_eV": 2.41, "r²SCAN_gap_with_the_coupling_eV": 2.41, "valence_top_at": "zone-boundary point k = (0.5, 0.5, −0.5)", "conduction_bottom_at": "zone-boundary point k = (0.5, 0.5, −0.5)", "valence_spin_splitting_meV": 0, "conduction_spin_splitting_meV": 0}, "ground_state": {"method": "r²SCAN+rVV10", "program": "dft", "energy_above_hull_meV_per_atom": 238, "magnetic_order": "none"}, "notes_on_the_results": {"notes": ["Without the coupling, neither edge is a threefold level that lies clear of the other bands, so no split-off energy is given.", "Spins at the valence edge: the band's two branches lie within 1 meV of each other. At the zone-boundary point k = (0.5, 0.5, −0.5) the level is fourfold, or nearly, so no one linear coefficient describes it.", "Spins at the conduction edge: the band's two branches lie within 1 meV of each other. At the zone-boundary point k = (0.5, 0.5, −0.5) the level is fourfold, or nearly, so no one linear coefficient describes it.", "The remaining notes are on the crystal's structure and ground state.", "Its volume ends 7% smaller than in the measured structure from which it began. The calculation leaves out thermal and zero-point expansion."]}, "run_times": {"this_property": ["r²SCAN single point, 2 runs (56 atoms): 8 s (16 k-points) and 21 s (72 k-points) on 16 vCPUs (AMD EPYC).", "r²SCAN single point with band energies, 2 runs (56 atoms, 16 k-points): 9 s (bands at 21 k-points) and 27 s (bands at 61 k-points) on 16 vCPUs (AMD EPYC).", "r²SCAN+SOC single point with band energies (56 atoms, 16 k-points, with a search for the band edges over many further k-points): 83 s on 16 vCPUs (AMD EPYC).", "Together these used 39 vCPU-minutes."]}}